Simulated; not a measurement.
{"property": "XPS core-level shifts at a defect", "host": "orthorhombic Si₂N₂O", "formula": "Si2N2O", "space_group": "Cmc2_1", "defect": "O on a site of N next to a vacancy of N", "symbol": "O_N–v_N(0)", "charge": 0, "series": ["Core-level shifts of the host's atoms around native defects in orthorhombic Si₂N₂O"], "method": "Every value is calculated by DFT, and not measured, in the plane-wave PAW program VASP 6.6.1. The cell has 160 sites, on a lattice from r²SCAN in our DFT code, with one mean-value k-point, a cutoff of 410 eV and the PAW files N, O and Si_GW. The start is the lowest state of this charge in an earlier search of many sites, shapes and spins, in r²SCAN and HSE06. Its relaxation is in the meta-GGA r²SCAN, as a closed shell. That state's bonds, charges and core levels are used to choose at most three atoms, within 5.5 Å of the defect. On that structure, r²SCAN, the screened hybrid HSE06 and the GGA PBEsol give each one's binding energy as the difference of two total energies (ΔSCF), without and with a whole core hole. Its electron leaves the cell, the valence electrons relax, and the atoms and the other core electrons are held. The hole has no spin, and there is no spin–orbit coupling. Such an energy holds a constant of the PAW file, so only its shift is given, from a reference in the same supercell. Our own code aligns each cell with the perfect one by its far atoms' core levels, and takes out the potential of a charged defect's images, as Kumagai and Oba's point charges (Phys. Rev. B 89, 195205) in the crystal's calculated static permittivity. Bader charges are from critic2, with the smooth valence density summed in the whole density's basins, so they can differ from all-electron ones. The warm-ups start from neutral atoms' density, which in a charged cell draws a harmless warning from VASP's mixer (BRMIX).", "definitions": "A positive shift is to a higher binding energy. It's that between two peaks of one sample, with one Fermi level, in the limit of few defects. A defect that moves the Fermi level also moves all the peaks together, which isn't counted. A charged defect's own potential is counted, with no screening by free carriers or by a nearby defect of the other sign. The initial-state part is from the Kohn–Sham core level in the ground state, and the screening part is the rest, which is negative where the electrons screen the hole better than at the reference. The final state is the one that an SCF with a closed shell reached, and there are no satellites, widths or intensities. Few atoms lie beside a dilute defect, so a shift doesn't show that its peak could be seen. A small v is a vacancy.", "lab_check": "This method missed its lab check, whose mark was a mean miss of 25%. On 36 shifts of a host's atom with one or two known bonds changed, r²SCAN's mean miss was 0.63 eV, or 56% of the measured shifts' mean size (59% in HSE06 and 52% in PBEsol). Of the 34 that were measured at 0.3 eV or more, it gave 33 the right sign and 1 almost no shift, but it gave the smaller shift of Si–H in silicon the wrong sign. All are lines of O, C, Si, Ge or As, so no metal's line was checked, and none was measured at a lone defect in a bulk crystal. They are of the same bond at a surface, at an interface or in a film, where its strain, screening and charge differ. Our shift was too large in 13 of the 14 where our defect was charged (mostly O–H), and too small in 15 of the 22 where it was neutral. On 6 shifts between two forms of a guest, mostly in heavily doped or implanted samples, r²SCAN's mean miss was 2.55 eV (89%), with every sign right. Most of that miss is from two shifts in SiO₂ between forms of opposite charge, which it made about 2.5 times too large.", "known_error": "In our tests in r²SCAN, a cell about twice as large moved 35 shifts at 16 charged defects by a mean 0.02 eV (1.5% of their mean size) and at most 0.08, and 12 shifts at 6 neutral ones by a mean 0.04 eV (6%) and at most 0.15, at a deep defect in silicon. A cutoff of 600 eV with harder PAW files for the light elements moved 20 shifts by a mean 0.01 eV (0.7%). Like atoms' core levels in the perfect cells differ by up to 0.04 eV, and mostly by under 0.01, so a shift of under 0.1 eV means little. Searching 61 defects again, with three times the random moves, found a lower state at 7 of their 183 stable charges (4%).", "notes": ["Any electrons in the empty site are counted in its neighbours' Bader charges, and can be shared out unevenly among like atoms, so only their sum is reliable.", "In our tests on a few gas molecules, the frozen core of this PAW file for Si made Si 2p shifts about 10% larger than all-electron ΔSCF's in PySCF with bonds to F or Cl, and about 20% with bonds to O."], "lines": [{"line": "O 1s", "atom": "O1", "which": "part of the defect itself, on no site of O's own or sharing one", "neighbours_in_r²SCAN": "2 Si at 1.64 to 1.66 Å", "Bader_charge_in_r²SCAN_e": -1.63, "against": "the line of O in the perfect crystal", "shift_eV": {"r²SCAN": 0.35, "HSE06": 0.39, "PBEsol": 0.37}, "agreement_between_methods": "The three methods agree on the sign. They span 0.04 eV, or 11% of their mean size.", "parts_in_r²SCAN_eV": {"initial_state": 0.44, "screening": -0.09}, "alignment_and_images_included_in_r²SCAN_eV": -0.04, "reference_sites_in_r²SCAN": [{"neighbours": "2 Si at 1.63 Å", "Bader_charge_e": -1.64}]}, {"line": "Si 2p", "atom": "Si2", "which": "the Si whose bonds the defect changes most, or one of several such, which is on or near a site of its own, 1.1 Å from the nearest part of the defect", "neighbours_in_r²SCAN": "1 O at 1.66 Å, 1 N at 1.80 Å and 2 Si at 2.30 to 2.47 Å", "Bader_charge_in_r²SCAN_e": 1.89, "against": "the line of Si in the perfect crystal", "agreement_between_methods": "The three methods agree on the sign. They span 0.14 eV, or 16% of their mean size.", "parts_in_r²SCAN_eV": {"initial_state": -0.35, "screening": -0.61}, "alignment_and_images_included_in_r²SCAN_eV": -0.04, "reference_sites_in_r²SCAN": [{"neighbours": "1 O at 1.63 Å and 3 N at 1.72 to 1.73 Å", "Bader_charge_e": 3.13}]}, {"line": "Si 2p", "atom": "Si6", "which": "of the Si at and around the defect, the one with the largest initial-state shift, which is on or near a site of its own, 2.0 Å from the nearest part of the defect", "neighbours_in_r²SCAN": "1 O at 1.63 Å, 2 N at 1.74 to 1.76 Å and 1 Si at 2.30 Å", "Bader_charge_in_r²SCAN_e": 2.12, "against": "the line of Si in the perfect crystal", "shift_eV": {"r²SCAN": -0.99, "HSE06": -0.95, "PBEsol": -0.9}, "agreement_between_methods": "The three methods agree on the sign. They span 0.09 eV, or 10% of their mean size.", "parts_in_r²SCAN_eV": {"initial_state": -0.66, "screening": -0.33}, "alignment_and_images_included_in_r²SCAN_eV": -0.04, "reference_sites_in_r²SCAN": [{"neighbours": "1 O at 1.63 Å and 3 N at 1.72 to 1.73 Å", "Bader_charge_e": 3.13}]}], "structure_in_r²SCAN": {"shape": "One O lies on a 3-fold site of N, with 2 Si at 1.64 to 1.66 Å. A 3-fold site of N is empty, 3.05 Å from the O. Of the host's other atoms, these have drawn together: Si–Si from 2.96 to 2.47 Å and Si–Si from 2.94 to 2.30 Å.", "largest_force_eV_per_Å": 0.03, "triplet_above_the_closed_shell_at_this_structure_and_k_point_eV": 3.11, "nearest_and_most_shifted_atoms": {"columns": "atom, x, y and z (Å from the defect's middle), Bader charge (e), and initial-state shift (eV; N 1s, O 1s and Si 2p) from its own site in the perfect crystal, or for one of the defect's own atoms from its reference", "rows": ["O1 -0.334 -0.796 1.259 -1.63 +0.44", "Si2 0.771 0.982 -0.293 +1.89 -0.35", "Si3 -0.561 -0.467 -1.790 +2.28 -0.16", "Si4 -0.622 -0.521 2.853 +3.16 +0.20", "Si5 -0.642 -2.221 0.469 +3.16 +0.14", "Si6 0.937 2.560 -1.960 +2.12 -0.66", "O7 2.166 0.328 0.332 -1.63 +0.14", "O8 -2.213 -2.521 0.698 -1.64 +0.06", "N9 0.229 2.085 1.016 -2.27 +0.15", "N10 -0.227 -2.005 3.621 -2.31 -0.01", "O11 -2.178 -0.149 3.078 -1.64 +0.07", "N12 -0.153 -0.570 -3.514 -2.29 +0.19", "O13 -2.158 -0.109 -1.667 -1.64 +0.07", "N14 0.345 -3.400 1.198 -2.31 +0.02", "N15 0.373 2.215 -3.591 -2.30 +0.03", "N16 -0.280 -2.064 -1.190 -2.31 -0.07", "Si17 -0.617 3.449 0.383 +3.12 -0.19", "Si18 0.639 2.215 2.704 +3.12 +0.21", "N19 4.329 2.143 -3.708 -2.31 -0.25"]}, "primitive_cell_Å": ["0.0000 0.0000 4.8559", "4.4423 2.7505 0.0000", "-4.4423 2.7505 0.0000"], "supercell_matrix": [[-2, 2, 1], [-2, -2, -1], [0, -2, 1]], "nearest_image_Å": 13.5}, "run_times": ["r²SCAN relaxation in VASP, with core levels and a triplet's single point (159 atoms): 836 s on 16 vCPUs (AMD EPYC).", "r²SCAN relaxation of the perfect cell in VASP, with core levels (160 atoms): 292 s on 16 vCPUs (AMD EPYC).", "r²SCAN single point in VASP, and its Bader charges in critic2, 2 runs (159 to 160 atoms): 223 to 393 s each on 16 vCPUs (AMD EPYC).", "r²SCAN single points without a core hole and with each, in VASP, from a semilocal warm-up, 3 runs (159 to 160 atoms): 330 to 1,109 s each on 16 vCPUs (AMD EPYC).", "HSE06 single point without a core hole, in VASP, from a semilocal warm-up, 2 runs (159 to 160 atoms): 838 to 933 s each on 16 vCPUs (AMD EPYC).", "HSE06 single point with a core hole, in VASP, from a semilocal warm-up, 5 runs (159 to 160 atoms): 564 to 957 s each on 16 vCPUs (AMD EPYC, Intel Xeon).", "PBEsol single points without a core hole and with each, in VASP, from a semilocal warm-up, 3 runs (159 to 160 atoms): 157 to 277 s each on 16 vCPUs (AMD EPYC).", "PBEsol single point without a core hole, in VASP, from a semilocal warm-up (160 atoms): 70 s on 16 vCPUs (AMD EPYC)."]}